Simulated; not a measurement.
{"formula": "FeBPO4(OH)2", "space_group": "P3_221", "property": "relaxed structure and formation energy", "method": {"name": "r²SCAN+U (U = 2.5 eV on Fe)", "program": "dft", "known_error": "On oxides and halides with a U in our tests, it missed measured formation enthalpies by 0.03 eV per atom and volumes by 1% on average. Its competing phases and elements may have used any of our builds. Put on one zero, their energies agreed within 0.13 meV per atom in nine of ten, but about one magnetic run in fifty ended in another state."}, "notes": ["The hull is built from a list of measured and predicted phases of these elements, in the same method. Most of those were relaxed by a learned potential and then loosely by DFT, which in a few left the potential's cell as it was.", "The energies of the metals with a U, and of O₂, F₂ and Cl₂, each have a shift that is fitted to measured formation enthalpies.", "A label such as Fe1 counts that element's sites, in the structure's order.", "Our list of phases has no other structure of this formula, so none was compared.", "In our tests on oxides, the gap in r²SCAN with a U missed measured ones by 0.5 eV on average, and was about as often too wide as too narrow.", "r²SCAN+U can choose the wrong magnetic order, or give one to a crystal that really has none."], "caution": "Some of these results are doubtful; see the notes after them.", "structure": {"cell": {"a": 7.498, "c": 12.875}, "sites": [["Fe", "3a", 0.1383, 0, "2/3"], ["Fe", "3b", 0.2373, 0, "1/6"], ["H", "6c", 0.1153, 0.6414, 0.6664], ["H", "6c", 0.2678, 0.5683, 0.9225], ["B", "6c", 0.2597, 0.5712, 0.4577], ["P", "6c", 0.0656, 0.3199, 0.0965], ["O", "6c", 0.0313, 0.2221, 0.6667], ["O", "6c", 0.077, 0.475, 0.5261], ["O", "6c", 0.0923, 0.8844, 0.5129], ["O", "6c", 0.1709, 0.7512, 0.7171], ["O", "6c", 0.2158, 0.5522, 0.852], ["O", "6c", 0.2504, 0.7342, 0.394]], "relaxed_in": "r²SCAN+U (U = 2.5 eV on Fe)", "before_relaxation": {"source": "a calculated one from the Materials Project", "space_group": "P3_221", "cell": {"a": 7.592, "c": 12.755}, "sites": [["Fe", "3a", 0.1314, 0, "2/3"], ["Fe", "3b", 0.2408, 0, "1/6"], ["H", "6c", 0.0868, 0.6371, 0.6818], ["H", "6c", 0.265, 0.5732, 0.9205], ["B", "6c", 0.2522, 0.5621, 0.4613], ["P", "6c", 0.0731, 0.3224, 0.0932], ["O", "6c", 0.0228, 0.2208, 0.6733], ["O", "6c", 0.0684, 0.4688, 0.5291], ["O", "6c", 0.0864, 0.8819, 0.5099], ["O", "6c", 0.1729, 0.7617, 0.7208], ["O", "6c", 0.2115, 0.559, 0.8488], ["O", "6c", 0.2428, 0.726, 0.3906]]}}, "values": {"formation_energy_eV_per_atom": -2.033, "energy_above_hull_meV_per_atom": 0, "band_gap_eV": 3.32, "gap_is_direct": false, "least_direct_gap_eV": 3.34, "density_g_per_cm3": 3.11, "volume_Å3_per_atom": 9.5, "magnetic_order": "ferromagnetic", "kind_of_order_is_decided_in_this_method": false, "net_moment_μB_per_formula_unit": 4.0, "dimensions_of_bonding": 3, "is_polar": false, "nearest_neighbours_Å": {"H–O": 0.97, "B–O": 1.45, "P–O": 1.52, "Fe–O": 2.1}, "neighbours": {"Fe1 and Fe2": "6 O at 2.10 to 2.18 Å [FeO₆ octahedron, angles 77 to 112°]", "H1": "1 O at 0.97 Å, facing 1 O at 2.13 Å (O–H···O 161°)", "H2": "1 O at 0.97 Å, facing 1 O at 1.82 Å (O–H···O 158°)", "B": "4 O (2 at 1.45, 1 at 1.48 and 1 at 1.50 Å)", "P": "4 O (2 at 1.52 and 2 at 1.56 Å)", "O1 and O3": "1 P at 1.52 Å and 2 Fe at 2.12 to 2.18 Å", "O2 and O6": "1 B at 1.48 to 1.50 Å and 1 P at 1.56 Å (B–O–P 130 to 135°)", "O4 and O5": "1 H at 0.97 Å, 1 B at 1.45 Å and 1 Fe at 2.10 Å (B–O–Fe 131 to 139°)"}, "shortest_distances_of_other_pairs_Å": {"Fe–Fe": 3.27}, "lowest_mixture_of_other_formulas": [{"formula": "Fe3(PO4)2·4H2O", "space_group": "P2_1/c", "share_of_atoms": 0.379, "formation_energy_eV_per_atom": -1.663, "structure_is_from": "the Materials Project"}, {"formula": "HBO2", "space_group": "P2_1/c", "share_of_atoms": 0.242, "formation_energy_eV_per_atom": -2.083, "structure_is_from": "the Materials Project"}, {"formula": "Fe3(PO4)2", "space_group": "P2_1/c", "share_of_atoms": 0.197, "formation_energy_eV_per_atom": -2.156, "structure_is_from": "the Materials Project"}, {"formula": "BPO4", "space_group": "I-4", "share_of_atoms": 0.182, "formation_energy_eV_per_atom": -2.579, "structure_is_from": "the Materials Project"}], "energy_above_that_mixture_meV_per_atom": -5}, "notes_on_the_results": {"notes": ["DFT reaches this structure both by itself and after a learned potential has taken the relaxation's first steps. No distortion of lower symmetry was looked for, except any that an order of spins or orbitals brings, so the crystal may be unstable against one.", "Through its 6 O, each Fe shares edges with 2 Fe, and corners with 2 B and 4 P. Through its 4 O, B shares corners with 2 Fe and 2 P. Through its 4 O, P shares corners with 4 Fe and 2 B.", "The formation energy is relative to Fe's fitted energy, H₂ molecules, α-rhombohedral B, black P (measured enthalpies usually start from red P or else from white P, which lies higher) and O₂'s fitted energy.", "The relaxed crystal is itself among the listed phases, one from the Materials Project, and the Materials Project or the COD lists a sample in its space group.", "The magnetic order is undecided, since the lowest states are too close to rank with confidence.", "Occupations of the d shells' natural orbitals, out of 1 for each spin, with U = 2.5 eV on Fe: Fe1, majority 1.00 × 4, 0.99 and minority 0.99, 0.09 × 2, 0.03, 0.02; Fe2, majority 1.00 × 3, 0.99 × 2 and minority 0.99, 0.09, 0.08, 0.03, 0.02.", "The electrons with a U may settle in several states, and this is the lowest that a search found in this cell.", "The band gap is indirect, from L to Γ. Both edges of the gap belong to the minority spin. The least direct gap within one spin lies at A."]}, "run_times": {"relaxation_and_ground_state": ["The learned potential PET-OMat, first guess at the structure, which DFT may not use (66 atoms): 17 s on 4 vCPUs (Intel Xeon).", "r²SCAN+U single point, 3 runs (66 atoms, 18 k-points, spin-polarised): 2.2 to 6.9 min each on 16 vCPUs, summing to 13 min.", "r²SCAN+U search for the lowest filling of the orbitals, 3 runs (66 atoms, 9 k-points, spin-polarised, light settings): 2.6 to 24 min each on 16 vCPUs, summing to 42 min.", "r²SCAN+U search for the lowest filling of the orbitals (66 atoms, 9 k-points, spin-polarised, light settings): 2.4 min on 4 vCPUs (Intel Xeon).", "r²SCAN+U single point, 22 runs (spin-polarised): from 10 s (66 atoms, 18 k-points, light settings) to 3.5 min (66 atoms, 72 k-points) on 16 vCPUs, summing to 18 min.", "r²SCAN+U single point, 3 runs (66 atoms, light settings): from 37 s (18 k-points) to 53 s (9 k-points, spin-polarised) on 4 vCPUs (Intel Xeon), summing to 2.2 min.", "r²SCAN+U relaxation, 3 runs (66 atoms, 18 k-points, spin-polarised): from 39 s (8 steps) to 90 s (7 steps) on 16 vCPUs, summing to 3.1 min.", "r²SCAN+U single point with band energies, 2 runs (66 atoms, 72 k-points, spin-polarised): 81 s (bands at 15 k-points) and 90 s (bands at 24 k-points) on 16 vCPUs (Intel Xeon).", "Together these used 21 vCPU-hours."]}}